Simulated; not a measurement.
{"formula": "Na3Sb", "space_group": "P6_3/mmc", "property": "spin–orbit splittings at the band edges", "method": {"name": "r²SCAN with spin–orbit coupling", "program": "dft", "known_error": "In our tests on 11 semiconductors with no atom heavier than tellurium, r²SCAN's split-off energies were typically 5% under the measured ones (in Carrier and Wei, arXiv:cond-mat/0403409), while its gaps are usually too narrow, and its spin splittings have had only one test against measurement (Sakano et al., arXiv:1205.3005)."}, "notes": ["The bands, and so the gap, were made self-consistent with spin–orbit coupling, with no atom moved.", "The crystal has an inversion, which with time reversal keeps every level twofold, so no band's spins are split.", "The remaining notes are on the crystal's structure and ground state.", "Without spin–orbit coupling, a narrow gap in r²SCAN+rVV10 of a compound of Sb, Te, Hg or Tl can be too wide as well as too narrow.", "With spin–orbit coupling a gap in r²SCAN+rVV10 is usually too narrow, so it needn't be nearer the real one than the gap without."], "values": {"r²SCAN_gap_without_the_coupling_eV": 1.02, "r²SCAN_gap_with_the_coupling_eV": 0.85, "valence_top_at": "Γ", "conduction_bottom_at": "Γ", "valence_spin_splitting_meV": 0, "valence_spin_splitting_coefficient_α_eV_Å": 0, "conduction_spin_splitting_meV": 0, "conduction_spin_splitting_coefficient_α_eV_Å": 0}, "measured": ["Measured: band gap 1.1 eV (hexagonal, Na3As type, n-type).", "Measured: band gap 1.1 eV (hexagonal, n-type photocathode)."], "structure": {"cell": {"a": 5.305, "c": 9.436}, "sites": [["Na", "2b", 0, 0, 0.25], ["Na", "4f", "1/3", "2/3", 0.5832], ["Sb", "2c", "1/3", "2/3", 0.25]], "relaxed_in": "r²SCAN+rVV10", "starting_structure": "a measured one from the Crystallography Open Database"}, "ground_state": {"method": "r²SCAN+rVV10", "program": "dft", "energy_above_hull_meV_per_atom": 0, "magnetic_order": "none"}, "notes_on_the_results": {"notes": ["Without the coupling, neither edge is a threefold level that lies clear of the other bands, so no split-off energy is given."]}, "run_times": {"this_property": ["r²SCAN single point, 2 runs (8 atoms): 5 s (75 k-points) and 6 s (196 k-points) on 4 vCPUs (Intel Xeon).", "r²SCAN single point with band energies, 2 runs (8 atoms, 75 k-points): 4 s (bands at 3 k-points) and 7 s (bands at 48 k-points) on 4 vCPUs (Intel Xeon).", "r²SCAN+SOC single point with band energies (8 atoms, 75 k-points, with a search for the band edges over many further k-points): 5 s on 16 vCPUs (AMD EPYC).", "Together these used 2.8 vCPU-minutes."]}}